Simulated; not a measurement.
{"material": "amorphous SiO₂/largely crystalline HfO₂ with an oxide layer of 50% Mg and 50% U", "family": "dipole layers between amorphous silica and largely crystalline hafnia", "design": {"dopant": "U", "codopant": "Mg", "share": 50}, "added_cations_1e14_per_cm2": {"Mg": 3.63, "U": 3.63}, "method": "Learned potentials made this structure. NEP89 quenched the two films, and PET-MAD relaxed them, and then, with every mass set to 25 u, melted the middle of the stack at 5000 K, held it at 3200 K for 4.5 ps, cooled it to 1400 K in 9 ps and then to 100 K, and relaxed it. r²SCAN at 500 eV (PAW, Γ point, dipole correction) then relaxed it for up to 12 steps, towards 0.12 eV/Å. Atoms tagged 0 stayed where the potentials put them, and those tagged 2 moved as one body. The undoped stacks' and crystalline oxides' values were calculated beforehand in the DFT code, with the same PAW files. A threshold shift is the vacuum step of a blank, which is the same stack with a layer of HfO₂, less this stack's.", "check_against_measurements": "This method missed its check: for six elements, differences between mean shifts were 0.32 V off, where 0.25 was allowed and predicting no change gives 0.44. That supports a large change's direction, and not its size. The other quantities are unchecked. No measured shift was compared for U.", "limits": "There is no silicon channel, gate metal or fixed charge, and the layer was put at the interface by hand. The potentials have no explicit long-range electrostatics. PET-MAD's energies favour large dipoles more than r²SCAN's do, so it probably exaggerates differences between layers. The slab's free faces can set its gap. The melt's height is fixed by an assumed volume for each oxide, which the added thickness mostly repeats.", "note": "This is one small glass. Its step scatters from glass to glass by 0.6 to 1.2 V, depending on the layer, so only the mean of many is a prediction. A state's shares are as the DFT code divides it among the atoms, and another division would give other shares.", "zero_of_the_shifts": "The blank only adds HfO₂ to HfO₂, which should shift nothing, yet its vacuum step lies 0.26 ± 0.05 V from that of the stack with no layer, for an unknown cause. So the zero of these shifts is unsure by about that much, and those from the blank were mostly more negative than the measured ones.", "threshold_shift_of_all_cells_V": {"mean": -0.366, "standard_error": 0.068, "cells": 126, "mean_from_the_stack_with_no_layer": -0.092}, "r2SCAN": {"vacuum_step_hafnia_less_silica_eV": 0.229, "slab_gap_eV": 0.358, "highest_filled_state_shares": {"O": 0.94, "Si": 0.0, "Hf": 0.06, "U": 0.0, "Mg": 0.0}, "lowest_empty_state_shares": {"O": 0.08, "Si": 0.0, "Hf": 0.0, "U": 0.92, "Mg": 0.0}, "threshold_shift_V": -1.722, "largest_force_left_eV_per_angstrom": 0.059, "dopants": {"Mg": {"effective_coordination_number": 4.27, "oxygen_bond_angstrom": 2.018, "share_of_its_oxygens_on_Si": 0.25, "share_of_its_oxygens_on_Hf": 0.62}, "U": {"effective_coordination_number": 4.46, "oxygen_bond_angstrom": 2.022, "share_of_its_oxygens_on_Si": 0.23, "share_of_its_oxygens_on_Hf": 0.59}}, "Si_O_Si_bridges": 44, "oxygens_on_one_Si": 8, "O_O_bonds": 0}, "HSE06_on_that_structure": {"vacuum_step_hafnia_less_silica_eV": 0.282, "slab_gap_eV": 1.714}, "structure_from_the_learned_potentials": {"cell_angstrom": [10.5, 10.5, 29.0], "elements": "O Si Si O O Si Si O O Si O O Si O O O O O Si O O O O O O O O O Si O O Si O O O Si Si O O O Si O O O Si O O Si O O Si Si Si O Si O O O O Si O O Si Si Si O Si Si O O O O Hf Hf O Hf Hf O O O Hf Hf O O O O O O O O O O Hf O O O Hf Hf Hf O O O O O O Hf O Hf O O O O O O O O O Hf Hf Hf O O O Hf O O O Hf O O Hf Hf Hf O O Hf O O Hf O O Hf O Hf O U O O Mg O O Mg O O O O O U O U O O U Mg O O O Mg", "tags": "100010111110100100110000101010101110111100001000010111000110101000100110121112112212122212122221121221112221121211222221211111121211212222111122111111111111111111111111", "positions_angstrom": [[10.332, 0.047, 9.866], [2.773, 7.508, 5.928], [5.548, 6.995, 6.732], [3.584, 1.217, 7.673], [2.542, 2.118, 9.799], [3.217, 6.475, 8.438], [10.423, 5.051, 10.434], [3.006, 3.01, 12.185], [3.962, 10.397, 10.038], [4.537, 9.908, 11.499], [8.28, 2.539, 9.034], [2.497, 7.604, 7.527], [2.7, 3.48, 10.654], [8.548, 8.969, 5.77], [0.393, 4.509, 6.506], [9.445, 2.22, 15.062], [6.854, 7.806, 7.244], [10.115, 5.268, 8.869], [3.825, 1.285, 9.248], [4.722, 8.327, 11.331], [9.142, 8.653, 8.34], [6.147, 5.694, 5.97], [2.276, 0.732, 5.54], [8.913, 0.657, 7.307], [1.334, 4.304, 10.625], [10.33, 0.14, 5.163], [0.354, 9.051, 12.04], [8.212, 4.478, 7.214], [10.281, 10.49, 11.51], [4.796, 1.503, 5.39], [9.183, 4.176, 11.009], [2.027, 4.667, 6.46], [3.143, 6.667, 10.024], [8.719, 10.49, 11.946], [5.191, 2.106, 9.613], [0.05, 9.358, 8.761], [5.366, 3.711, 9.407], [3.482, 10.266, 12.682], [5.992, 0.046, 11.838], [4.071, 1.897, 17.67], [6.69, 4.342, 6.671], [7.545, 0.778, 5.047], [4.416, 7.71, 5.776], [2.776, 3.269, 6.05], [7.385, 0.572, 11.237], [5.593, 3.934, 7.813], [2.401, 5.958, 5.492], [9.656, 5.201, 7.322], [9.346, 6.672, 6.711], [0.724, 1.136, 12.177], [8.824, 0.057, 5.775], [3.806, 7.004, 11.5], [0.934, 7.788, 11.19], [0.929, 8.273, 9.636], [1.202, 10.078, 5.868], [2.55, 5.073, 7.948], [4.798, 6.534, 8.092], [0.036, 6.444, 11.249], [3.999, 4.276, 10.059], [6.364, 1.635, 5.804], [6.662, 4.275, 10.204], [6.475, 1.238, 7.386], [7.953, 3.302, 10.442], [3.366, 1.736, 6.157], [7.773, 1.135, 8.369], [0.888, 9.844, 7.458], [3.091, 6.036, 15.093], [8.456, 7.984, 7.036], [6.737, 3.186, 5.559], [4.4, 5.103, 15.318], [7.425, 0.196, 9.638], [1.851, 8.677, 5.274], [4.305, 3.229, 19.79], [4.456, 2.145, 23.528], [5.957, 1.798, 19.379], [9.62, 5.578, 18.529], [0.992, 8.391, 19.932], [2.705, 0.996, 23.952], [9.35, 4.487, 16.795], [0.685, 7.641, 14.543], [2.703, 10.062, 22.424], [6.208, 10.061, 22.423], [10.399, 1.804, 19.548], [4.456, 3.398, 21.946], [6.247, 1.919, 16.199], [6.208, 8.688, 23.893], [9.706, 8.687, 23.904], [7.967, 8.65, 21.941], [4.202, 9.832, 18.183], [2.704, 6.249, 23.953], [6.077, 7.215, 20.122], [4.456, 0.673, 22.137], [9.703, 4.807, 22.429], [7.955, 5.926, 22.133], [6.207, 0.996, 23.951], [2.775, 4.516, 20.346], [7.86, 8.211, 19.935], [4.455, 7.395, 23.524], [5.979, 5.705, 18.57], [0.948, 8.649, 21.941], [7.958, 3.4, 21.944], [9.702, 9.775, 20.296], [5.896, 4.542, 20.188], [6.932, 7.403, 12.847], [0.955, 0.676, 22.135], [2.702, 4.809, 22.431], [4.454, 5.923, 22.138], [0.946, 3.41, 19.888], [6.746, 7.261, 15.574], [6.207, 3.437, 23.899], [8.967, 5.895, 14.298], [7.958, 0.676, 22.132], [2.636, 7.29, 19.64], [0.986, 1.166, 17.228], [0.955, 3.398, 21.948], [2.702, 8.688, 23.892], [6.206, 6.248, 23.951], [7.958, 2.143, 23.526], [6.206, 4.81, 22.428], [8.145, 2.933, 16.267], [4.457, 8.648, 21.941], [9.349, 9.78, 16.165], [2.713, 9.817, 20.297], [8.241, 8.291, 16.623], [6.193, 9.727, 20.083], [4.679, 7.15, 17.963], [9.712, 4.544, 20.258], [7.957, 7.395, 23.524], [6.267, 9.646, 16.619], [9.701, 3.435, 23.902], [2.522, 0.568, 18.426], [9.838, 0.321, 18.435], [0.952, 7.396, 23.525], [4.195, 4.451, 18.124], [9.702, 6.244, 23.953], [9.706, 10.057, 22.426], [9.706, 0.992, 23.953], [0.953, 5.924, 22.137], [4.395, 8.43, 19.732], [2.6, 2.03, 19.793], [8.263, 1.525, 17.731], [4.838, 3.36, 16.419], [2.706, 3.438, 23.904], [0.955, 2.142, 23.53], [9.818, 7.247, 19.754], [6.61, 5.938, 13.788], [6.55, 4.29, 17.161], [6.774, 4.207, 14.415], [2.717, 5.798, 18.35], [4.594, 5.969, 12.414], [1.946, 5.319, 14.143], [2.217, 8.737, 13.817], [0.982, 4.842, 18.424], [2.325, 7.582, 12.079], [7.502, 2.174, 11.491], [3.606, 7.589, 14.817], [9.859, 7.073, 16.9], [2.348, 1.598, 13.505], [3.552, 2.3, 14.829], [6.164, 0.527, 17.991], [8.1, 9.401, 18.344], [1.011, 9.523, 18.344], [0.163, 5.95, 15.281], [10.486, 0.683, 15.562], [7.768, 6.704, 18.314], [2.135, 6.128, 16.444], [1.617, 0.121, 14.552], [4.999, 8.057, 16.22]]}, "structure_after_r2SCAN": {"cell_angstrom": [10.5, 10.5, 29.0], "elements": "O Si Si O O Si Si O O Si O O Si O O O O O Si O O O O O O O O O Si O O Si O O O Si Si O O O Si O O O Si O O Si O O Si Si Si O Si O O O O Si O O Si Si Si O Si Si O O O O Hf Hf O Hf Hf O O O Hf Hf O O O O O O O O O O Hf O O O Hf Hf Hf O O O O O O Hf O Hf O O O O O O O O O Hf Hf Hf O O O Hf O O O Hf O O Hf Hf Hf O O Hf O O Hf O O Hf O Hf O U O O Mg O O Mg O O O O O U O U O O U Mg O O O Mg", "tags": "100010111110100100110000101010101110111100001000010111000110101000100110121112112212122212122221121221112221121211222221211111121211212222111122111111111111111111111111", "positions_angstrom": [[10.231, 0.039, 9.833], [2.773, 7.508, 5.928], [5.548, 6.995, 6.732], [3.584, 1.217, 7.673], [2.509, 2.164, 9.792], [3.217, 6.475, 8.438], [10.373, 5.033, 10.434], [2.863, 3.001, 12.22], [3.886, 10.384, 9.979], [4.362, 9.986, 11.496], [8.28, 2.526, 9.036], [2.497, 7.604, 7.527], [2.668, 3.512, 10.683], [8.548, 8.969, 5.77], [0.393, 4.509, 6.506], [8.713, 2.066, 14.916], [6.854, 7.806, 7.244], [10.115, 5.268, 8.869], [3.78, 1.307, 9.249], [4.445, 8.394, 11.532], [9.142, 8.653, 8.34], [6.147, 5.694, 5.97], [2.276, 0.732, 5.54], [8.913, 0.657, 7.307], [1.329, 4.388, 10.632], [10.33, 0.14, 5.163], [0.181, 9.046, 12.024], [8.212, 4.478, 7.214], [10.072, 10.458, 11.455], [4.796, 1.503, 5.39], [9.192, 4.087, 11.005], [2.027, 4.667, 6.46], [3.091, 6.716, 10.012], [8.533, 10.384, 11.916], [5.154, 2.111, 9.622], [0.05, 9.358, 8.761], [5.341, 3.714, 9.409], [3.279, 10.574, 12.551], [5.844, 0.057, 11.814], [3.355, 1.779, 17.569], [6.69, 4.342, 6.671], [7.545, 0.778, 5.047], [4.416, 7.71, 5.776], [2.776, 3.269, 6.05], [7.237, 0.554, 11.212], [5.593, 3.934, 7.813], [2.401, 5.958, 5.492], [9.656, 5.201, 7.322], [9.346, 6.672, 6.711], [0.414, 1.213, 12.049], [8.824, 0.057, 5.775], [3.576, 7.038, 11.546], [0.748, 7.769, 11.169], [0.903, 8.282, 9.643], [1.202, 10.078, 5.868], [2.55, 5.073, 7.948], [4.798, 6.534, 8.092], [-0.179, 6.458, 11.194], [3.984, 4.286, 10.08], [6.364, 1.635, 5.804], [6.652, 4.259, 10.202], [6.475, 1.238, 7.386], [7.929, 3.271, 10.444], [3.366, 1.736, 6.157], [7.773, 1.135, 8.369], [0.888, 9.844, 7.458], [2.403, 5.9, 15.065], [8.456, 7.984, 7.036], [6.737, 3.186, 5.559], [3.718, 4.997, 15.273], [7.347, 0.196, 9.614], [1.851, 8.677, 5.274], [3.52, 3.106, 19.692], [3.605, 2.033, 23.383], [5.189, 1.712, 19.271], [8.762, 5.456, 18.429], [0.182, 8.297, 19.792], [1.854, 0.885, 23.807], [8.599, 4.397, 16.599], [-0.11, 7.433, 14.458], [1.852, 9.951, 22.28], [5.357, 9.949, 22.278], [9.644, 1.684, 19.356], [3.605, 3.286, 21.801], [5.504, 1.804, 16.082], [5.357, 8.576, 23.748], [8.855, 8.576, 23.759], [7.116, 8.538, 21.796], [3.414, 9.716, 18.006], [1.852, 6.138, 23.808], [5.286, 7.134, 20.012], [3.605, 0.562, 21.992], [8.852, 4.696, 22.284], [7.104, 5.814, 21.988], [5.356, 0.884, 23.806], [1.945, 4.419, 20.172], [7.078, 8.127, 19.796], [3.604, 7.284, 23.38], [5.189, 5.626, 18.505], [0.096, 8.538, 21.796], [7.107, 3.288, 21.799], [8.871, 9.657, 20.131], [5.078, 4.447, 20.093], [6.628, 7.192, 12.77], [0.104, 0.565, 21.991], [1.851, 4.697, 22.286], [3.603, 5.811, 21.993], [0.133, 3.304, 19.756], [6.062, 7.152, 15.414], [5.356, 3.326, 23.754], [8.389, 5.583, 14.087], [7.107, 0.565, 21.988], [1.822, 7.197, 19.518], [0.274, 1.061, 17.044], [0.103, 3.287, 21.804], [1.85, 8.577, 23.748], [5.354, 6.136, 23.807], [7.107, 2.032, 23.382], [5.354, 4.698, 22.283], [7.396, 2.799, 16.077], [3.606, 8.536, 21.796], [8.662, 9.692, 16.03], [1.896, 9.722, 20.134], [7.479, 8.255, 16.492], [5.37, 9.64, 19.879], [3.901, 7.051, 17.856], [8.862, 4.406, 20.1], [7.106, 7.284, 23.379], [5.541, 9.522, 16.472], [8.85, 3.324, 23.758], [1.749, 0.466, 18.298], [9.053, 0.211, 18.264], [0.101, 7.285, 23.381], [3.439, 4.356, 18.033], [8.851, 6.132, 23.809], [8.855, 9.946, 22.282], [8.854, 0.881, 23.809], [0.102, 5.812, 21.993], [3.581, 8.332, 19.59], [1.803, 1.946, 19.64], [7.477, 1.421, 17.586], [4.176, 3.313, 16.388], [1.854, 3.327, 23.759], [0.104, 2.031, 23.386], [9.018, 7.127, 19.595], [6.185, 5.777, 13.738], [5.86, 4.18, 17.158], [6.165, 4.037, 14.452], [1.903, 5.635, 18.339], [4.274, 5.906, 12.404], [1.27, 5.164, 14.11], [1.427, 8.525, 13.92], [0.123, 4.743, 18.266], [2.069, 7.521, 12.099], [7.441, 2.143, 11.477], [2.868, 7.465, 14.798], [9.102, 6.957, 16.742], [1.974, 1.559, 13.405], [2.946, 2.24, 14.851], [5.384, 0.433, 17.882], [7.327, 9.33, 18.198], [0.219, 9.42, 18.191], [-0.528, 5.744, 15.292], [9.836, 0.579, 15.387], [6.968, 6.651, 18.157], [1.424, 5.996, 16.396], [1.129, 0.032, 14.373], [4.272, 7.964, 16.147]]}, "run_times": ["melt and quench of 2 cells with the learned potential PET-MAD, 64 runs (168 atoms): 2,465 to 4,937 s each on 4 vCPUs (AMD EPYC, Intel Xeon).", "r²SCAN relaxation, 128 runs (168 atoms): 427 to 2,432 s each on 16 vCPUs (AMD EPYC, Intel Xeon).", "HSE06 single point, 4 runs (168 atoms): 837 to 1,033 s each on 16 vCPUs (AMD EPYC)."]}